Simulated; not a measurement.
{"formula": "Hf", "space_group": "P6_3/mmc", "property": "relaxed structure and ground state", "method": {"name": "rev-vdW-DF2", "program": "VASP 6.6.1", "in_general": "The crystal is relaxed with density functional theory in VASP, a plane-wave PAW code, using rev-vdW-DF2, a nonlocal van der Waals functional, with spin. DFT starts from a learned potential's guess (PET-MAD or PET-OMat) where that lies near the starting structure, and from the starting structure too where the guess goes far. A few collinear magnetic orders are tried wherever a moment survives, and the relaxation keeps the starting symmetry unless such an order lowers it. All this is at 0 K, for perfectly ordered crystals, without zero-point energy, spin–orbit coupling or a Hubbard U. VASP gives the energies, forces and stresses, and our own optimiser moves the atoms and the cell, with the stress corrected for the finite cutoff."}, "values": {"volume_Å3_per_atom": 21.88, "density_g_per_cm3": 13.55, "formation_energy_eV_per_atom": 0.0, "band_gap_eV": 0.0, "magnetic_order": "none"}, "structure": {"cell": {"a": 3.173, "c": 5.02}, "sites": [["Hf", "2c", "1/3", "2/3", 0.25]], "relaxed_in": "rev-vdW-DF2", "starting_structure": "a measured one from the Crystallography Open Database", "before_relaxation": {"space_group": "P6_3/mmc", "cell": {"a": 3.196, "c": 5.051}, "sites": [["Hf", "2c", "1/3", "2/3", 0.25]]}}, "measured": ["Measured at an unlisted temperature: a = 3.196 Å and c = 5.051 Å (Russell, Journal of Applied Physics 24, 232, 1953; COD 1539076). The relaxed volume is 2.0% smaller."], "notes_on_the_results": {"notes": ["Relaxed Hf: space group P6_3/mmc, 2 atoms in the primitive cell, 21.88 Å³ per atom, 13.55 g/cm³", "Neighbours: Hf has 12 Hf (6 at 3.11 and 6 at 3.17 Å) [anticuboctahedron].", "Formation energy: 0.000 eV per atom, from hcp Hf (space group P6_3/mmc).", "Magnetism: no moments. No lower state came from starting with parallel spins.", "Band gap (rev-vdW-DF2): none, so it is a metal. The density of states at the Fermi level, averaged over about 0.1 eV, is 0.72 per eV per atom."]}, "run_times": {"this_calculation": ["VASP, rev-vdW-DF2 single point, 3 runs (2 atoms, light settings): from 13 s (1,152 k-points) to 21 s (144 k-points, spin-polarised) on 16 vCPUs, summing to 52 s.", "The learned potential PET-OMat, finite-difference Hessian to precondition DFT's relaxation, 2 runs (2 atoms): 8 to 9 s each on 4 vCPUs (AMD EPYC).", "VASP, rev-vdW-DF2 relaxation, 2 runs (2 atoms, 3 steps): 57 s (1,176 k-points) and 73 s (3,179 k-points) on 16 vCPUs.", "VASP, rev-vdW-DF2 single point with band energies (2 atoms, 1,152 k-points, bands at 222 k-points): 39 s on 16 vCPUs (AMD EPYC).", "Together these used 60 vCPU-minutes."]}}